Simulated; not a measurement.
{"reaction": "PH2(NEtMe) → PH2 + NEtMe", "what": "Loss of NEtMe from (ethylmethylamino)phosphine as a radical, in the gas", "ligands": {"NEtMe": "ethylmethylamido"}, "about": "Each species is calculated as one uncharged molecule in vacuum, in its lowest form found, whatever its form in a real solid, liquid or vapour. Molecules are chosen to fill series, and some have never been made.", "series": ["Loss of NEtMe from MH2(NEtMe) as a radical, in the gas", "Loss of X from PH2X as a radical, in the gas", "Loss of NEtMe from P(NEtMe)Z2 as a radical, in the gas"], "method": {"program": "The DFT code, in Gaussian basis sets, with all electrons and scalar relativity (X2C).", "structures": "Shapes, conformers and spins were searched with the learned potential OrbMol-v2. The lowest few of each spin were then relaxed in PBE0-D3(BJ), which also gave the harmonic vibrations. That used x2c-TZVPPall on C and H, and the energies' basis on other atoms.", "energies": "Single points on those structures, each with a search for lower electronic states, in x2c-TZVPPall (quadruple zeta from K on) with added diffuse functions, and with no counterpoise correction. Open shells are unrestricted, and so is a singlet where that lowers it. Each species has the spin that is lowest in ωB97M-V, which is the main method. ωB97M(2) is a double hybrid.", "CCSD(T)": "On restricted Hartree–Fock orbitals, in x2c-TZVPPall, plus MP2's change on going to x2c-QZVPPall with added diffuse functions. Hf to Hg instead have cc-pwCVTZ-PP and cc-pwCVQZ-PP, with core potentials. The valence is correlated, with any shells just under it, and the rest is frozen. It isn't extrapolated to a complete basis.", "thermal_terms": "An ideal gas at 1 bar, of rigid rotors with PBE0-D3(BJ)'s unscaled harmonic vibrations. The entropy of modes under about 100 cm⁻¹ is damped by Grimme's formula. Only one conformer counts, so entropies and free energies of floppy molecules are rough. All the methods share these terms, and the spin–orbit shift.", "charges_and_bond_orders": "Intrinsic charges and spin populations come from the DFT code's own form of intrinsic atomic orbitals, and bond orders are Wiberg–Mayer indices in similar orbitals.", "spin_orbit_coupling": "Only degenerate radicals' first-order lowering is counted, from their PBE0 orbitals, or for a free atom from the DFT code's built-in PBE atom."}, "check_against_measurements": "This reaction counts as unchecked, as the check had too few cases like it. On 36 measured main-group bond enthalpies (nearly all to H, halogens or alkyls, and none of them to Ga or In), ωB97M-V is off by a mean of 10 kJ/mol (3.1%), and passes the marks that were set beforehand.", "check_of_the_search": "Of 139 random reactions that were searched again, with 2.5 times the effort and other random starts, 0 of 263 species and 2 of 32 saddles came out over 4 kJ/mol lower. The largest fall in a barrier was 41 kJ/mol (13%). The reaction enthalpies moved by a mean of 0.1 kJ/mol (0.04%). That leaves out 1 whose repeat hadn't ended.", "products_less_reactants": {"enthalpy_at_298_K_kJ_per_mol": {"ωB97M-V": 278.3, "PBE0-D3(BJ)": 263.1, "r²SCAN-D4": 244.0, "ωB97M(2)": 282.2, "CCSD(T)": 273.9}, "agreement": "The 5 values agree on its sign. They span 38 kJ/mol, or 14% of ωB97M-V's.", "its_parts_kJ_per_mol": {"ωB97M-V electronic energy": 297.2, "spin–orbit shift": 0.0, "PBE0-D3(BJ) zero-point energy": -25.2, "heating to 298 K": 6.3}, "PBE0-D3(BJ)_entropy_at_298_K_J_per_mol_K": 177, "ωB97M-V_Gibbs_energy_at_1_bar_kJ_per_mol": {"298 K": 226, "500 K": 190, "700 K": 155}, "D3(BJ)_dispersion's_part_of_PBE0's_value_kJ_per_mol": 12.0}, "the_broken_bond_in_PBE0-D3(BJ)": {"ligand": "NEtMe", "distances_Å": {"P–N": 1.697}, "bond_order": 0.96, "relaxed_force_constant_N_per_m": 374, "ligand's_intrinsic_charge_e": -0.25, "ligand's_Bader_charge_e": -0.68, "electronic_energy_to_part_the_unrelaxed_fragments_kJ_per_mol": 292, "their_relaxation_afterwards_kJ_per_mol": {"the rest": 0, "the ligand": -11}}, "ceilings_on_the_rate": {"method": "A rough ceiling, as no path was searched: the equilibrium constant, times the rate at which the two products would rejoin if every collision of hard spheres 5 Å across did so, and at most kT/h. A barrier to rejoining, a change of spin or the need to line up makes the real rate lower, perhaps by powers of ten. It's the forward rate alone, in the high-pressure limit, so a small molecule at a reactor's pressure can be far slower, and a surface far faster. The rates aren't checked against measurements, and an error of 10 kJ/mol changes one 8-fold at 300 °C. The methods share their entropies, whose error can be tenfold too, and isn't in the spread.", "200 °C": {"log10_of_the_rate_per_s": {"ωB97M-V": -11.6, "PBE0-D3(BJ)": -9.9, "r²SCAN-D4": -7.8, "ωB97M(2)": -12.0, "CCSD(T)": -11.1}, "spread_across_methods_in_powers_of_ten": 4.2, "in_ωB97M-V": {"set_by": "the products' parting", "ΔH_kJ_per_mol": 279, "log10_of_the_prefactor_of_exp(−ΔH/RT)_per_s": 19.2}}, "300 °C": {"log10_of_the_rate_per_s": {"ωB97M-V": -6.3, "PBE0-D3(BJ)": -4.9, "r²SCAN-D4": -3.1, "ωB97M(2)": -6.6, "CCSD(T)": -5.9}, "spread_across_methods_in_powers_of_ten": 3.5, "in_ωB97M-V": {"set_by": "the products' parting", "ΔH_kJ_per_mol": 278, "log10_of_the_prefactor_of_exp(−ΔH/RT)_per_s": 19.1}}, "400 °C": {"log10_of_the_rate_per_s": {"ωB97M-V": -2.6, "PBE0-D3(BJ)": -1.4, "r²SCAN-D4": 0.1, "ωB97M(2)": -2.9, "CCSD(T)": -2.2}, "spread_across_methods_in_powers_of_ten": 3.0, "in_ωB97M-V": {"set_by": "the products' parting", "ΔH_kJ_per_mol": 278, "log10_of_the_prefactor_of_exp(−ΔH/RT)_per_s": 19.0}}}, "species": [{"species": "PH2(NEtMe)", "name": "(ethylmethylamino)phosphine", "formula": "C3H10NP", "spin": "singlet", "starts_relaxed": {"by the learned potential": 32, "by DFT, until clearly higher": 3}, "in_PBE0-D3(BJ)": {"bonds_to_the_centre": [{"ligand": "H", "count": 1, "distances_Å": {"P–H": 1.421}, "bond_order": 0.95, "relaxed_force_constant_N_per_m": 321, "ligand's_intrinsic_charge_e": -0.03}, {"ligand": "H", "count": 1, "distances_Å": {"P–H": 1.437}, "bond_order": 0.92, "relaxed_force_constant_N_per_m": 292, "ligand's_intrinsic_charge_e": -0.06}, {"ligand": "NEtMe", "count": 1, "distances_Å": {"P–N": 1.697}, "bond_order": 0.96, "relaxed_force_constant_N_per_m": 374, "ligand's_intrinsic_charge_e": -0.25}], "angles_degrees": {"H–P–H": [92], "H–P–N": [98, 103]}, "centre's_charge_e": {"intrinsic": 0.34, "Bader": 1.74}, "dipole_moment_D": 1.48, "highest_filled_level_eV": -6.51, "orbital_gap_eV": 6.24, "zero_point_energy_kJ_per_mol": 338.1, "entropy_at_298_K_J_per_mol_K": 350, "strongest_harmonic_infrared_bands_[cm⁻¹,km/mol]": [[1048, 61], [2272, 128], [2375, 85], [2987, 59], [3120, 50]], "atoms_Å": "P 0.000 0.000 0.000; H -0.818 0.867 -0.774; H -0.112 0.848 1.154; C 3.271 -0.377 0.929; C 2.601 -0.484 -0.432; N 1.503 0.441 -0.655; C 1.871 1.835 -0.730; H 3.693 0.616 1.093; H 4.085 -1.101 1.013; H 2.558 -0.579 1.732; H 3.341 -0.318 -1.223; H 2.213 -1.496 -0.570; H 2.763 1.948 -1.354; H 2.081 2.284 0.251; H 1.062 2.404 -1.188"}}, {"species": "PH2", "name": "phosphorus dihydride", "formula": "H2P", "spin": "doublet", "⟨S²⟩_in_ωB97M-V": 0.753, "starts_relaxed": {"by the learned potential": 8, "by DFT, until clearly higher": 3}, "in_PBE0-D3(BJ)": {"bonds_to_the_centre": [{"ligand": "H", "count": 2, "distances_Å": {"P–H": 1.423}, "bond_order": 1.0, "relaxed_force_constant_N_per_m": 329, "ligand's_intrinsic_charge_e": 0.01}], "angles_degrees": {"H–P–H": [91]}, "centre's_charge_e": {"intrinsic": -0.02, "Bader": 1.03}, "centre's_intrinsic_spin_population": 1.05, "dipole_moment_D": 0.58, "highest_filled_level_eV": -7.24, "orbital_gap_eV": 4.13, "zero_point_energy_kJ_per_mol": 35.3, "entropy_at_298_K_J_per_mol_K": 213, "strongest_harmonic_infrared_bands_[cm⁻¹,km/mol]": [[1116, 17], [2388, 48], [2398, 57]], "atoms_Å": "P 0.000 0.000 0.000; H -0.328 -0.285 1.355; H 1.155 -0.830 0.067"}}, {"species": "NEtMe", "name": "ethylmethylaminyl radical", "formula": "C3H8N", "smiles": "CC[N]C", "spin": "doublet", "⟨S²⟩_in_ωB97M-V": 0.754}], "run_times": ["search over shapes, conformers and spins, with the learned potential OrbMol-v2, 3 runs (3 to 15 atoms): 6 to 36 s each on 4 vCPUs (AMD EPYC, Intel Xeon).", "PBE0-D3(BJ) relaxations and vibrations, in the DFT code, 3 runs (3 to 15 atoms): 12 to 113 s each on 4 vCPUs (AMD EPYC).", "single points in four functionals, with PBE0's charges and bond orders, in the DFT code, 3 runs (3 to 15 atoms): 11 to 83 s each on 4 vCPUs (AMD EPYC).", "CCSD(T) in a triple-zeta basis, and MP2 in a quadruple-zeta one, in the DFT code (15 atoms): 61 s on 16 vCPUs (AMD EPYC).", "CCSD(T) in a triple-zeta basis, and MP2 in a quadruple-zeta one, in the DFT code (3 atoms): 4 s on 4 vCPUs (AMD EPYC).", "CCSD(T) in a triple-zeta basis, and MP2 in a quadruple-zeta one, in the DFT code (12 atoms): 94 s on 8 vCPUs (AMD EPYC).", "PBE0-D3(BJ) single points of the two unrelaxed fragments, in the DFT code (12 atoms): 9 s on 4 vCPUs (AMD EPYC)."]}